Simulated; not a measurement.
{"formula": "BaNiRh2", "space_group": "R3m", "property": "altermagnetism and spin splitting", "method": {"name": "r²SCAN", "program": "dft", "known_error": "Its classing of a given order agreed with a second analysis for all 137 antiferromagnets in our tests, so it is as sure as the calculated order and structure."}, "notes": ["The remaining notes are on the crystal's structure and ground state.", "r²SCAN can give a metal moments that are too large, or that the real one lacks, and can choose the wrong order."], "caution": "The crystal's structure or ground state is in some doubt; see the notes after the results.", "structure": {"cell": {"a": 4.328, "c": 16.472}, "sites": [["Ba", "3a", 0, 0, 0], ["Ni", "3a", 0, 0, 0.1809], ["Rh", "3a", 0, 0, 0.497], ["Rh", "3a", 0, 0, 0.8175]], "relaxed_in": "r²SCAN", "starting_structure": "a calculated one from the Alexandria database"}, "values": {"is_altermagnet": false, "largest_spin_moment_within_a_sphere_μB": 0.61}, "ground_state": {"method": "r²SCAN", "program": "dft", "energy_above_hull_meV_per_atom": 52, "magnetic_order": "antiferromagnetic", "kind_of_order_is_decided_in_this_method": false}, "notes_on_the_results": {"notes": ["In the calculated order, spins are parallel out to 5.02 Å, and opposed in all of the Ni–Rh1 pairs at 5.21 Å and in all of the Rh1–Rh2 pairs at 5.28 Å. An element's sites are numbered as they come in the structure. The real crystal's pattern can be another.", "It isn't an altermagnet, since a translation takes one spin's atoms to the other's, which makes the two spins' bands the same at every k-point. None of the orders that were searched is one.", "The remaining notes are on the crystal's structure and ground state.", "The magnetic order is undecided, since the lowest states are too close to rank with confidence.", "The ground state leaves out spin–orbit coupling, which is strong on Rh, and can change or remove the moments, and with them the order and any gap."]}}